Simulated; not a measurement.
{"formula": "SrReO2N", "space_group": "Pmma", "property": "relaxed structure and formation energy", "method": {"name": "r²SCAN", "program": "our DFT code", "known_error": "On oxides and halides in our tests, it missed measured formation enthalpies by 0.07 eV per atom and volumes by 1% on average. Its competing phases and elements may have used any of our builds. Put on one zero, their energies agreed within 0.13 meV per atom in nine of ten, but about one magnetic run in fifty ended in another state."}, "notes": ["A learned potential took the relaxation's first steps, and DFT finished it. No distortion of lower symmetry was looked for, except any that an order of spins or orbitals brings, so the crystal may be unstable against one.", "The values with spin–orbit coupling rest on a further run, with no atom moved. All the others leave it out. In our tests on six compounds, our DFT code and VASP differed by 0.01 eV per atom on average in the coupling's effect on the formation energy.", "The hull is built from a list of measured and predicted phases of these elements, in the same method. Most of those were relaxed by a learned potential and then loosely by DFT, which in a few left the potential's cell as it was.", "In our tests the cohesive energies of 22 transition metals missed by 0.4 eV per atom on average, and a compound carries its elements' errors in proportion.", "The states at the Fermi level are averaged over about 0.1 eV.", "A label such as O1 counts that element's sites, in the structure's order.", "The formation energy is relative to fcc Sr (ferromagnetic in r²SCAN, unlike the real metal; the moments lower that metal by about 8 meV per Sr atom), hcp Re, O₂ molecules and N₂ molecules.", "Our list of phases has no other structure of this formula, so none was compared."], "structure": {"cell": {"a": 5.557, "b": 3.959, "c": 5.595}, "sites": [["Sr", "2e", 0.25, 0, 0.2206], ["Re", "2f", 0.25, 0.5, 0.7193], ["O", "2b", 0, 0.5, 0], ["O", "2e", 0.25, 0, 0.7595], ["N", "2d", 0, 0.5, 0.5]], "relaxed_in": "r²SCAN", "before_relaxation": {"source": "a guess, made by putting other elements into another crystal's structure, and relaxing or resizing it with learned potentials", "space_group": "Pmma", "cell": {"a": 5.572, "b": 4.003, "c": 5.64}, "sites": [["Sr", "2e", 0.25, 0, 0.2119], ["Re", "2f", 0.25, 0.5, 0.7137], ["O", "2b", 0, 0.5, 0], ["O", "2e", 0.25, 0, 0.7647], ["N", "2d", 0, 0.5, 0.5]]}}, "values": {"formation_energy_eV_per_atom": -1.905, "energy_above_hull_meV_per_atom": 0, "cohesive_energy_eV_per_atom": 5.87, "band_gap_eV": 0.0, "states_at_fermi_level_per_eV_per_atom": 0.24, "unenhanced_sommerfeld_coefficient_mJ_per_K2_per_mol_of_atoms": 0.57, "density_g_per_cm3": 8.63, "volume_Å3_per_atom": 12.31, "magnetic_order": "none", "formation_energy_with_spin_orbit_eV_per_atom": -1.894, "band_gap_with_spin_orbit_eV": 0.0, "states_at_fermi_level_with_spin_orbit_per_eV_per_atom": 0.25, "dimensions_of_bonding": 3, "is_polar": false, "nearest_neighbours_Å": {"Re–N": 1.85, "Re–O": 1.99, "Sr–O": 2.58}, "neighbours": {"Sr": "8 O at 2.58 to 3.02 Å and 4 N at 2.88 Å [SrO₈N₄ cuboctahedron]", "Re": "2 N at 1.85 Å and 4 O (2 at 1.99 and 2 at 2.10 Å) [ReN₂O₄ octahedron, angles 83 to 97°]", "O1": "2 Re at 2.10 Å (180° apart) and 4 Sr at 2.72 Å", "O2": "2 Re at 1.99 Å (167° apart) and 4 Sr (1 at 2.58, 2 at 2.78 and 1 at 3.02 Å)", "N": "2 Re at 1.85 Å (180° apart) and 4 Sr at 2.88 Å"}, "shortest_distances_of_other_pairs_Å": {"Sr–Re": 3.42, "Re–Re": 3.71, "Sr–Sr": 3.72}, "lowest_mixture_of_other_formulas": [{"formula": "Sr2Re2O3N3", "space_group": "R-3m", "share_of_atoms": 0.667, "formation_energy_eV_per_atom": -1.648, "structure_is_from": "our own calculations"}, {"formula": "SrReO3", "space_group": "C2/m", "share_of_atoms": 0.333, "formation_energy_eV_per_atom": -2.375, "structure_is_by_analogy": true}], "energy_above_that_mixture_meV_per_atom": -15}, "notes_on_the_results": {"notes": ["Through its 8 O and 4 N, Sr shares faces with 6 Sr and 8 Re, and corners with 12 Sr. Through its 4 O and 2 N, Re shares faces with 8 Sr, and corners with 6 Re (Re–N/O–Re 167 to 180°).", "The relaxed crystal is itself among the listed phases, one built by analogy with a form of SrTaO₂N.", "No lower state came from starting with parallel or opposed spins. The first, coarse run had moments, which died in the relaxation."]}, "run_times": {"relaxation_and_ground_state": ["The learned potential PET-MAD, first guess at the structure, which DFT may not use (10 atoms): 13 s on 4 vCPUs (AMD EPYC).", "Our DFT code, r²SCAN single point, 10 runs (10 atoms): from 6 s (280 k-points, light settings) to 14 s (250 k-points, spin-polarised, light settings) on 4 vCPUs, summing to 1.7 min.", "Our DFT code, r²SCAN single point, 5 runs (20 atoms, spin-polarised, light settings): from 7 s (140 k-points) to 10 s (150 k-points) on 16 vCPUs (AMD EPYC), summing to 42 s.", "Our DFT code, r²SCAN relaxation, 3 runs (10 atoms): from 12 s (300 k-points, spin-polarised, 6 steps) to 15 s (700 k-points, 4 steps) on 16 vCPUs (AMD EPYC), summing to 42 s.", "Our DFT code, r²SCAN single point with band energies (10 atoms, 350 k-points, bands at 314 k-points): 8 s on 16 vCPUs (AMD EPYC).", "Our DFT code, r²SCAN single point with density of states (10 atoms, 250 k-points, 2,000-point k-mesh for the density of states): 7 s on 16 vCPUs (Intel Xeon).", "Our DFT code, r²SCAN+SOC single point with density of states (10 atoms, 250 k-points, 2,000-point k-mesh for the density of states): 32 s on 16 vCPUs (AMD EPYC).", "Together these used 42 vCPU-minutes."]}}